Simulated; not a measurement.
{"formula": "C13H7F4N", "space_group": "Pc", "property": "relaxed structure and formation energy", "method": {"name": "r²SCAN+rVV10", "program": "dft", "known_error": "On molecular and organic crystals with hydrogen in our tests, none with a Hubbard U, it put 14 formation energies 0.1 eV per atom below their measured enthalpies, and made volumes 5% too small, on average. Its competing phases and elements may have used any of our builds. Put on one zero, their energies agreed within 0.13 meV per atom in nine of ten, but about one magnetic run in fifty ended in another state."}, "notes": ["A learned potential took the relaxation's first steps, and DFT finished it. No distortion of lower symmetry was looked for, except any that an order of spins or orbitals brings, so the crystal may be unstable against one.", "The hull is built from a list of measured and predicted phases of these elements, in the same method. Most of those were relaxed by a learned potential and then loosely by DFT, which in a few left the potential's cell as it was.", "The formation energy leaves out zero-point energy, which matters with so much hydrogen.", "The cohesive energy is relative to free atoms, and not to free molecules.", "An organic compound can lie far above the hull and still keep, since its bonds change only over high barriers.", "The groups are judged by their atoms' distances, and leave out bonds to metals.", "A label such as C1 counts that element's sites, in the structure's order.", "The formation energy is relative to graphite, H₂ molecules, N₂ molecules and F₂ molecules.", "Our list of phases has no other structure of this formula, so none was compared.", "In a crystal of molecules, the gap in r²SCAN+rVV10 was typically 35 to 45% narrower than by G₀W₀ in our tests."], "values": {"formation_energy_eV_per_atom": -0.292, "energy_above_hull_meV_per_atom": 363, "cohesive_energy_eV_per_atom": 5.29, "band_gap_eV": 2.42, "gap_is_direct": false, "least_direct_gap_eV": 2.47, "density_g_per_cm3": 1.68, "volume_Å3_per_atom": 10.04, "magnetic_order": "none", "covalent_groups_of_non_metals_per_formula_unit": {"C13H7F4N": 1}, "dimensions_of_bonding": 0, "is_polar": true, "nearest_neighbours_Å": {"C–H": 1.08, "C–N": 1.28, "C–F": 1.34, "C–C": 1.37}, "neighbours": {"C1": "1 N at 1.39 Å and 2 C at 1.40 and 1.41 Å", "C2, C3, C4 and C7": "1 F at 1.34 to 1.35 Å and 2 C at 1.37 to 1.40 Å", "C5, C6, C8, C9, C10 and C11": "1 H at 1.08 Å and 2 C at 1.37 to 1.41 Å (C–C–C 118 to 121°)", "C12": "3 C (2 at 1.40 and 1 at 1.45 Å)", "C13": "1 H at 1.09 Å, 1 N at 1.28 Å and 1 C at 1.45 Å (N–C–C 122°)", "H1, H2, H3, H4, H5, H6 and H7": "1 C at 1.08 to 1.09 Å", "N": "2 C at 1.28 and 1.39 Å (120° apart)", "F1, F2, F3 and F4": "1 C at 1.34 to 1.35 Å"}, "lowest_mixture_of_other_formulas": [{"formula": "C", "share_of_atoms": 0.52}, {"formula": "NH4(HF)3F", "space_group": "R3c", "share_of_atoms": 0.48, "formation_energy_eV_per_atom": -1.365, "structure_is_from": "the Materials Project"}], "energy_above_that_mixture_meV_per_atom": 363}, "structure": {"cell": {"a": 4.469, "b": 9.947, "c": 11.995, "beta": 109.74}, "sites": [["C", "2a", 0, 0.0134, 0], ["C", "2a", 0.0096, 0.1032, 0.9118], ["C", "2a", 0.0184, 0.4666, 0.4574], ["C", "2a", 0.049, 0.3835, 0.3686], ["C", "2a", 0.2186, 0.4528, 0.5731], ["C", "2a", 0.2294, 0.0312, 0.1127], ["C", "2a", 0.2375, 0.2033, 0.9332], ["C", "2a", 0.2771, 0.2851, 0.393], ["C", "2a", 0.4548, 0.1324, 0.1338], ["C", "2a", 0.4517, 0.354, 0.599], ["C", "2a", 0.4625, 0.2199, 0.0439], ["C", "2a", 0.4829, 0.2699, 0.51], ["C", "2a", 0.7293, 0.1677, 0.5416], ["H", "2a", 0.1896, 0.5182, 0.6408], ["H", "2a", 0.2346, 0.0353, 0.6848], ["H", "2a", 0.2966, 0.2198, 0.3235], ["H", "2a", 0.6112, 0.3416, 0.6893], ["H", "2a", 0.6305, 0.1422, 0.2215], ["H", "2a", 0.6391, 0.2982, 0.0585], ["H", "2a", 0.8815, 0.1684, 0.6345], ["N", "2a", 0.762, 0.0839, 0.4655], ["F", "2a", 0.2307, 0.2843, 0.8423], ["F", "2a", 0.7878, 0.4407, 0.9278], ["F", "2a", 0.7921, 0.0952, 0.8031], ["F", "2a", 0.8459, 0.4017, 0.2577]], "relaxed_in": "r²SCAN+rVV10", "before_relaxation": {"source": "a measured one from the Crystallography Open Database", "space_group": "Pc", "cell": {"a": 4.562, "b": 9.994, "c": 12.346, "beta": 110.86}, "sites": [["C", "2a", 0, 0.0138, 0], ["C", "2a", 0.0157, 0.0988, 0.913], ["C", "2a", 0.0271, 0.462, 0.4596], ["C", "2a", 0.0595, 0.383, 0.3722], ["C", "2a", 0.2184, 0.4444, 0.5728], ["C", "2a", 0.2229, 0.0359, 0.1115], ["C", "2a", 0.2376, 0.198, 0.9337], ["C", "2a", 0.2833, 0.2849, 0.3961], ["C", "2a", 0.444, 0.1359, 0.1316], ["C", "2a", 0.4489, 0.3457, 0.5985], ["C", "2a", 0.456, 0.219, 0.043], ["C", "2a", 0.4827, 0.2661, 0.5113], ["C", "2a", 0.7272, 0.1626, 0.5415], ["H", "2a", 0.1943, 0.4982, 0.6325], ["H", "2a", 0.2208, 0.0191, 0.6739], ["H", "2a", 0.303, 0.2307, 0.3359], ["H", "2a", 0.5846, 0.3327, 0.6765], ["H", "2a", 0.5915, 0.1484, 0.2077], ["H", "2a", 0.609, 0.2877, 0.0572], ["H", "2a", 0.8635, 0.1541, 0.6198], ["N", "2a", 0.762, 0.084, 0.4661], ["F", "2a", 0.2369, 0.2754, 0.8435], ["F", "2a", 0.7985, 0.4443, 0.9305], ["F", "2a", 0.8064, 0.0854, 0.8038], ["F", "2a", 0.8643, 0.4049, 0.2624]]}}, "measured": ["Measured at 100 K: a = 4.562 Å, b = 9.994 Å, c = 12.346 Å and β = 110.86° (Kaur and Choudhury, CrystEngComm, 2015; COD 7219787). The relaxed volume is 4.6% smaller. In the measured cell, the relaxed fractional coordinates put every atom but H within 0.12 Å of its measured place, and every H within 0.24 Å. A measured place of H is often rough, above all where it was found with X-rays, which hardly see H and put it too near the atom that it is bonded to."], "notes_on_the_results": {"notes": ["The strongest bonds, judged by their lengths, form separate C₁₃H₇NF₄ groups, and the shortest contact between those is H–F at 2.31 Å. Between atoms other than H it is F–F at 2.82 Å.", "No moments survive from a start with parallel spins.", "The band gap is indirect, from the zone-boundary point k = (0.5, 0.5, 0) to the zone-boundary point k = (0.5, 0, 0). The least direct gap lies at the zone-boundary point k = (0.5, 0.5, 0). Here k is in the reciprocal axes of the conventional cell."]}, "run_times": {"relaxation_and_ground_state": ["The learned potential PET-MAD, first guess at the structure, which DFT may not use (50 atoms): 35 s on 4 vCPUs (Intel Xeon).", "r²SCAN+rVV10 single point (50 atoms, 20 k-points, spin-polarised): 13 s on 16 vCPUs (Intel Xeon).", "r²SCAN+rVV10 relaxation, 2 runs (50 atoms): 28 s (84 k-points, 2 steps) and 43 s (20 k-points, 14 steps) on 16 vCPUs (Intel Xeon).", "r²SCAN+rVV10 single point with band energies, 3 runs (50 atoms, 20 k-points): from 9 s (bands at 10 k-points) to 26 s (bands at 76 k-points) on 16 vCPUs (Intel Xeon), summing to 52 s.", "Together these used 39 vCPU-minutes."]}}